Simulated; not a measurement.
{"material": "amorphous SiO₂/largely crystalline HfO₂ with an oxide layer of 75% V and 25% Dy", "family": "dipole layers between amorphous silica and largely crystalline hafnia", "design": {"dopant": "V", "codopant": "Dy", "share": 25}, "added_cations_1e14_per_cm2": {"Dy": 1.81, "V": 5.44}, "method": "Learned potentials made this structure. NEP89 quenched the two films, and PET-MAD relaxed them, and then, with every mass set to 25 u, melted the middle of the stack at 5000 K, held it at 3200 K for 4.5 ps, cooled it to 1400 K in 9 ps and then to 100 K, and relaxed it. r²SCAN in our DFT code at 500 eV (PAW, Γ point, dipole correction) then relaxed it for up to 12 steps, towards 0.12 eV/Å. Atoms tagged 0 stayed where the potentials put them, and those tagged 2 moved as one body. The undoped stacks' and crystalline oxides' values were calculated beforehand in our DFT code, with the same PAW files. A threshold shift is the vacuum step of a blank, which is the same stack with a layer of HfO₂, less this stack's. The learned potential is poor for open 4f shells, so it melted Y in place of Dy, and only the DFT relaxation tells the two apart. There Dy is trivalent, with its 4f electrons held in the core, so their levels are left out of the gap.", "check_against_measurements": "This method missed its check: for six elements, differences between mean shifts were 0.32 V off, where 0.25 was allowed and predicting no change gives 0.44. That supports a large change's direction, and not its size. The other quantities are unchecked. Measured with Dy alone, in other stacks: about −0.25 V from a 1 nm cap, of which an unknown share reached the interface (Van Elshocht et al., Journal of Vacuum Science and Technology B 27, 209, 2009). No measured shift was compared for V.", "limits": "There is no silicon channel, gate metal or fixed charge, and the layer was put at the interface by hand. The potentials have no explicit long-range electrostatics. PET-MAD's energies favour large dipoles more than r²SCAN's do, so it probably exaggerates differences between layers. The slab's free faces can set its gap. The melt's height is fixed by an assumed volume for each oxide, which the added thickness mostly repeats.", "note": "This is one small glass. Its step scatters from glass to glass by 0.6 to 1.2 V, depending on the layer, so only the mean of many is a prediction. A state's shares are as our DFT code divides it among the atoms, and another division would give other shares.", "caution": "Some of these results are doubtful; see the notes after them.", "zero_of_the_shifts": "The blank only adds HfO₂ to HfO₂, which should shift nothing, yet its vacuum step lies 0.26 ± 0.05 V from that of the stack with no layer, for an unknown cause. So the zero of these shifts is unsure by about that much, and those from the blank were mostly more negative than the measured ones. This layer's mean shift is negative from the blank and positive from the stack with no layer, so the calculation doesn't show which way it moves a threshold.", "threshold_shift_of_all_cells_V": {"mean": -0.246, "standard_error": 0.07, "cells": 124, "mean_from_the_stack_with_no_layer": 0.017}, "r2SCAN": {"vacuum_step_hafnia_less_silica_eV": -1.986, "slab_gap_eV": 2.463, "highest_filled_state_shares": {"O": 0.94, "Si": 0.0, "Hf": 0.04, "V": 0.01, "Dy": 0.01}, "lowest_empty_state_shares": {"O": 0.26, "Si": 0.01, "Hf": 0.02, "V": 0.71, "Dy": 0.0}, "threshold_shift_V": 0.959, "largest_force_left_eV_per_angstrom": 0.099, "dopants": {"Dy": {"effective_coordination_number": 4.95, "oxygen_bond_angstrom": 2.228, "share_of_its_oxygens_on_Si": 0.27, "share_of_its_oxygens_on_Hf": 0.55}, "V": {"effective_coordination_number": 3.84, "oxygen_bond_angstrom": 1.714, "share_of_its_oxygens_on_Si": 0.23, "share_of_its_oxygens_on_Hf": 0.45}}, "Si_O_Si_bridges": 43, "oxygens_on_one_Si": 10, "O_O_bonds": 0}, "structure_from_the_learned_potentials": {"cell_angstrom": [10.5, 10.5, 30.0], "elements": "O Si O Si O O O O O O Si O Si O O O O Si O Si O O O Si O O Si O O O O Si Si Si O O Si O Si O O O O O O O Si Si Si O Si O Si Si O Si O O O O Si O Si Si O O O O O O Si O O Hf O O O O O O O Hf O O Hf O O Hf Hf Hf Hf O O O O O Hf O O O O O Hf O Hf Hf Hf O Hf O Hf Hf O O O Hf O Hf Hf O O O O Hf O O O O O O Hf O O Hf O O Hf O O Hf Hf O O O V O V O O V O O V O O O Dy O O O O O O O V O Dy O V O", "tags": "10001100010110110101101110011001111100011100111000100111100001000000010011211212221112221112221121211221212112211211211221221222211222112112221111111111111111111111111111", "positions_angstrom": [[10.376, 6.115, 10.608], [8.499, 0.38, 6.647], [6.005, 5.307, 8.239], [9.253, 5.872, 7.182], [7.454, 4.736, 12.698], [6.816, 3.548, 10.203], [2.183, 1.842, 8.428], [8.112, 10.235, 8.09], [0.698, 2.908, 6.507], [6.424, 9.002, 9.676], [9.8, 2.844, 7.354], [10.415, 9.027, 17.903], [0.986, 2.179, 9.515], [5.594, 0.103, 7.62], [2.165, 4.986, 11.574], [8.317, 2.33, 11.812], [1.512, 9.627, 8.096], [7.35, 8.278, 10.8], [10.091, 1.973, 8.691], [9.118, 6.956, 10.052], [4.297, 4.181, 9.926], [7.318, 10.379, 5.635], [6.808, 1.017, 9.911], [3.752, 5.013, 11.207], [5.712, 1.888, 12.097], [7.854, 5.862, 6.349], [1.434, 7.113, 6.332], [8.71, 3.135, 14.303], [2.776, 8.546, 10.075], [1.994, 0.681, 6.067], [9.397, 4.352, 7.72], [8.933, 9.27, 17.224], [8.673, 3.604, 12.78], [0.621, 4.75, 11.095], [8.223, 10.005, 18.464], [2.884, 6.706, 14.6], [5.011, 2.874, 6.432], [5.503, 6.865, 6.132], [4.252, 7.87, 6.139], [7.562, 6.649, 10.556], [4.185, 0.924, 15.397], [1.11, 1.391, 10.926], [9.069, 6.907, 8.445], [4.816, 9.271, 5.424], [8.986, 8.527, 10.565], [4.04, 6.578, 11.019], [6.0, 5.014, 13.372], [2.5, 8.381, 8.488], [2.096, 2.129, 6.823], [8.59, 2.023, 6.624], [3.19, 7.881, 11.504], [5.71, 4.23, 5.851], [5.738, 3.947, 9.115], [5.637, 8.211, 13.294], [5.795, 6.607, 13.661], [6.891, 2.141, 11.053], [10.13, 4.155, 12.245], [1.685, 7.072, 7.952], [0.053, 6.23, 6.214], [9.991, 10.393, 6.341], [1.025, 9.971, 6.566], [4.654, 4.513, 12.505], [6.66, 10.376, 8.802], [6.28, 5.552, 6.638], [3.852, 8.416, 7.606], [5.303, 1.534, 5.55], [3.381, 3.003, 6.398], [5.571, 2.79, 7.976], [1.128, 8.597, 5.738], [0.884, 3.766, 9.847], [5.718, 0.02, 5.997], [2.946, 6.941, 5.647], [3.911, 3.296, 20.439], [7.323, 3.134, 15.829], [6.496, 9.265, 22.757], [3.562, 7.099, 19.535], [1.266, 5.286, 21.003], [6.494, 4.018, 22.758], [6.478, 3.309, 17.529], [8.247, 3.692, 24.569], [8.246, 8.943, 24.57], [4.744, 5.132, 23.051], [1.82, 7.143, 17.131], [10.237, 0.994, 19.355], [9.369, 2.09, 20.609], [9.995, 9.266, 22.753], [1.253, 1.25, 24.516], [8.245, 10.381, 23.043], [3.089, 5.158, 20.174], [3.425, 1.388, 20.232], [6.594, 0.051, 19.588], [9.998, 1.291, 22.562], [4.747, 1.25, 24.516], [2.992, 4.019, 22.759], [4.407, 10.124, 20.931], [10.142, 3.681, 19.633], [4.747, 10.38, 23.044], [5.18, 1.425, 19.29], [1.243, 3.69, 24.576], [2.201, 1.783, 18.792], [6.056, 8.46, 19.617], [6.496, 6.542, 22.567], [2.995, 7.796, 24.148], [5.566, 6.922, 16.89], [2.995, 2.543, 24.143], [0.856, 3.025, 18.152], [9.996, 2.545, 24.144], [5.791, 9.175, 14.608], [2.654, 8.629, 20.593], [1.241, 8.943, 24.57], [1.245, 5.13, 23.051], [10.037, 6.046, 20.161], [8.257, 5.253, 20.947], [2.998, 1.296, 22.556], [8.358, 10.365, 20.96], [1.855, 9.242, 16.872], [4.741, 3.69, 24.572], [6.841, 6.8, 20.494], [4.578, 8.29, 18.058], [9.998, 4.015, 22.757], [8.238, 1.253, 24.514], [1.346, 10.214, 20.948], [1.252, 6.502, 24.52], [1.244, 10.382, 23.043], [8.737, 7.701, 20.189], [3.0, 6.546, 22.564], [2.994, 9.27, 22.761], [9.995, 6.542, 22.566], [8.247, 6.502, 24.522], [2.178, 4.477, 18.644], [9.976, 9.454, 19.97], [6.494, 1.292, 22.558], [4.747, 8.939, 24.57], [6.496, 7.794, 24.148], [2.782, 0.486, 12.951], [7.551, 2.034, 19.971], [9.996, 7.798, 24.146], [0.811, 7.814, 20.279], [2.867, 9.437, 18.767], [6.493, 2.544, 24.141], [8.247, 5.132, 23.049], [4.746, 6.499, 24.526], [7.069, 5.805, 18.713], [5.186, 5.444, 20.756], [0.639, 5.969, 16.71], [2.227, 2.889, 13.086], [1.503, 1.454, 12.696], [0.219, 1.203, 13.976], [5.833, 3.873, 14.568], [10.2, 1.102, 15.653], [6.853, 8.604, 12.293], [8.173, 7.898, 16.833], [5.46, 10.456, 15.823], [1.38, 8.912, 14.934], [4.258, 8.593, 12.509], [9.167, 10.186, 15.888], [4.33, 2.269, 13.57], [9.555, 2.354, 16.635], [6.692, 1.126, 15.597], [5.744, 9.984, 17.583], [1.102, 0.735, 16.505], [0.2, 6.501, 15.076], [10.055, 6.008, 18.083], [1.808, 7.675, 12.373], [7.182, 6.445, 17.103], [0.995, 4.329, 16.486], [6.058, 3.524, 19.566], [7.682, 5.265, 16.058], [1.543, 7.396, 14.137], [3.745, 9.013, 16.404]]}, "structure_after_r2SCAN": {"cell_angstrom": [10.5, 10.5, 30.0], "elements": "O Si O Si O O O O O O Si O Si O O O O Si O Si O O O Si O O Si O O O O Si Si Si O O Si O Si O O O O O O O Si Si Si O Si O Si Si O Si O O O O Si O Si Si O O O O O O Si O O Hf O O O O O O O Hf O O Hf O O Hf Hf Hf Hf O O O O O Hf O O O O O Hf O Hf Hf Hf O Hf O Hf Hf O O O Hf O Hf Hf O O O O Hf O O O O O O Hf O O Hf O O Hf O O Hf Hf O O O V O V O O V O O V O O O Dy O O O O O O O V O Dy O V O", "tags": "10001100010110110101101110011001111100011100111000100111100001000000010011211212221112221112221121211221212112211211211221221222211222112112221111111111111111111111111111", "positions_angstrom": [[10.504, 6.177, 10.561], [8.499, 0.38, 6.647], [6.005, 5.307, 8.239], [9.253, 5.872, 7.182], [7.596, 4.702, 12.617], [6.849, 3.563, 10.172], [2.183, 1.842, 8.428], [8.112, 10.235, 8.09], [0.698, 2.908, 6.507], [6.47, 8.983, 9.65], [9.8, 2.844, 7.354], [10.905, 8.906, 17.725], [0.997, 2.209, 9.488], [5.594, 0.103, 7.62], [2.258, 5.03, 11.542], [8.472, 2.345, 11.638], [1.512, 9.627, 8.096], [7.464, 8.313, 10.743], [10.091, 1.973, 8.691], [9.216, 6.984, 10.036], [4.314, 4.163, 9.931], [7.318, 10.379, 5.635], [6.779, 1.01, 9.916], [3.845, 5.04, 11.202], [5.901, 1.949, 12.162], [7.854, 5.862, 6.349], [1.434, 7.113, 6.332], [8.906, 3.034, 14.141], [2.86, 8.569, 10.054], [1.994, 0.681, 6.067], [9.397, 4.352, 7.72], [9.404, 9.144, 17.077], [8.82, 3.58, 12.651], [0.729, 4.798, 11.029], [8.71, 9.84, 18.338], [3.22, 6.663, 14.424], [5.011, 2.874, 6.432], [5.503, 6.865, 6.132], [4.252, 7.87, 6.139], [7.68, 6.676, 10.588], [4.493, 0.922, 15.381], [1.178, 1.429, 10.898], [9.069, 6.907, 8.445], [4.816, 9.271, 5.424], [9.087, 8.569, 10.484], [4.17, 6.591, 10.968], [6.162, 5.021, 13.302], [2.5, 8.381, 8.488], [2.096, 2.129, 6.823], [8.59, 2.023, 6.624], [3.354, 7.91, 11.451], [5.71, 4.23, 5.851], [5.738, 3.947, 9.115], [5.832, 8.221, 13.216], [6.011, 6.622, 13.569], [6.985, 2.159, 11.011], [10.256, 4.19, 12.17], [1.685, 7.072, 7.952], [0.053, 6.23, 6.214], [9.991, 10.393, 6.341], [1.025, 9.971, 6.566], [4.775, 4.548, 12.484], [6.66, 10.376, 8.802], [6.28, 5.552, 6.638], [3.852, 8.416, 7.606], [5.303, 1.534, 5.55], [3.381, 3.003, 6.398], [5.571, 2.79, 7.976], [1.128, 8.597, 5.738], [0.955, 3.805, 9.783], [5.718, 0.02, 5.997], [2.946, 6.941, 5.647], [4.424, 3.154, 20.237], [7.569, 3.104, 15.659], [7.087, 9.164, 22.544], [4.093, 6.976, 19.345], [1.848, 5.163, 20.785], [7.084, 3.918, 22.546], [6.82, 3.344, 17.388], [8.837, 3.592, 24.357], [8.837, 8.843, 24.357], [5.335, 5.032, 22.839], [2.33, 7.094, 16.98], [10.792, 0.849, 19.171], [9.924, 1.984, 20.382], [10.586, 9.166, 22.541], [1.843, 1.149, 24.304], [8.835, 10.28, 22.831], [3.649, 5.015, 19.935], [3.963, 1.241, 20.01], [7.078, -0.08, 19.461], [10.589, 1.191, 22.35], [5.337, 1.149, 24.304], [3.583, 3.919, 22.546], [5.07, 10.024, 20.729], [10.743, 3.541, 19.402], [5.337, 10.279, 22.832], [5.728, 1.333, 19.103], [1.834, 3.589, 24.364], [2.786, 1.677, 18.55], [6.582, 8.302, 19.414], [7.086, 6.442, 22.354], [3.585, 7.695, 23.936], [6.039, 6.792, 16.716], [3.585, 2.442, 23.931], [1.432, 2.903, 17.897], [10.586, 2.445, 23.932], [6.069, 9.181, 14.515], [3.184, 8.479, 20.422], [1.831, 8.842, 24.358], [1.836, 5.03, 22.839], [10.601, 5.923, 19.984], [8.834, 5.113, 20.74], [3.588, 1.196, 22.344], [8.91, 10.256, 20.776], [2.331, 9.233, 16.758], [5.332, 3.59, 24.36], [7.403, 6.678, 20.276], [5.076, 8.168, 17.869], [10.589, 3.914, 22.545], [8.829, 1.152, 24.301], [1.948, 10.12, 20.75], [1.842, 6.402, 24.308], [1.835, 10.282, 22.831], [9.289, 7.571, 20.015], [3.59, 6.445, 22.352], [3.584, 9.17, 22.549], [10.585, 6.441, 22.354], [8.838, 6.401, 24.31], [2.76, 4.361, 18.387], [10.5, 9.337, 19.795], [7.084, 1.192, 22.345], [5.337, 8.839, 24.357], [7.087, 7.693, 23.936], [3.036, 0.551, 12.829], [8.122, 1.901, 19.722], [10.586, 7.698, 23.933], [1.357, 7.708, 20.096], [3.404, 9.348, 18.638], [7.084, 2.444, 23.929], [8.838, 5.031, 22.837], [5.336, 6.399, 24.314], [7.657, 5.695, 18.506], [5.745, 5.315, 20.562], [1.177, 5.886, 16.565], [2.405, 2.932, 13.03], [1.72, 1.488, 12.605], [0.47, 1.188, 13.873], [6.017, 3.905, 14.528], [10.569, 1.047, 15.562], [7.022, 8.683, 12.233], [8.663, 7.777, 16.653], [5.788, 10.434, 15.736], [1.791, 8.93, 14.849], [4.431, 8.599, 12.463], [9.574, 10.113, 15.781], [4.478, 2.316, 13.592], [9.938, 2.32, 16.471], [7.03, 1.082, 15.503], [6.187, 9.894, 17.451], [1.516, 0.747, 16.396], [0.568, 6.477, 15.013], [10.598, 5.901, 17.92], [1.973, 7.696, 12.319], [7.666, 6.335, 16.904], [1.516, 4.238, 16.26], [6.593, 3.387, 19.442], [8.138, 5.182, 15.821], [1.859, 7.393, 14.073], [4.2, 8.934, 16.261]]}, "notes_on_the_results": {"known_limit": "Where our DFT code holds a lanthanide's 4f shell in the core, it uses pslibrary's PAW files with an added f projector. That projector was set by agreement with VASP, so a repeat in VASP isn't wholly independent. "}, "run_times": ["melt and quench of 2 cells with the learned potential PET-MAD, 64 runs (170 atoms): 2,067 to 5,485 s each on 4 vCPUs (AMD EPYC, Intel Xeon).", "r²SCAN relaxation in our DFT code, 127 runs (170 atoms): 118 to 1,572 s each on 16 vCPUs (AMD EPYC, Intel Xeon).", "HSE06 single point in our DFT code, 4 runs (170 atoms): 917 to 1,765 s each on 16 vCPUs (AMD EPYC, Intel Xeon)."]}